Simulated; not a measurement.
{"film": "amorphous Ga–Zn oxide (Ga:Zn = 1:2)", "defect": "one added H", "series": "Added H atoms in amorphous Ga–Zn oxide (Ga:Zn = 1:2), from site to site", "method": "Plane-wave PAW DFT in our DFT code, at the one k-point (¼, ¼, ¼) and at the film's own fixed lattice. r²SCAN found the structures, with the middle of a smooth cutoff at 330 eV in the searches and then at 540 eV. HSE06, DD-PBE0 and HISS are single points at those structures, at 510 eV. DD-PBE0 has 1/ε∞ = 0.302 of exact exchange, by the film's calculated ε∞, and HISS is a double range-separated hybrid. An even number of electrons was relaxed without spin, and then tested for a lower magnetic state in r²SCAN, but in the hybrids only at saddles with a narrow gap. \"HSE06, relaxed\" is no single point, but has each structure converged again in HSE06. At each charge DFT relaxed starting structures about the site, and for a full shell that stayed there a learned potential proposed more. The lowest form at the site was taken, which needn't be the lowest in the cell. Where hops were searched, it then settled, step by step, into any lower minimum that it reaches with its electrons kept, either over less than 0.2 eV or, if that minimum is no hop away, by a way no higher than its lowest hop. Values are for the settled form unless they say otherwise. H was searched throughout one sphere, of radius 3.5 Å about an O, so its forms lie at different places. At +1 it's a hydroxyl. At −1 it was searched as H⁻ on metal, and separately as a hydroxyl beside two electrons that metals trap within 4.2 Å of the H, and a level takes the lower of those in each method unless it says otherwise. That second search mostly began by drawing two metals together as the O between them made way. It had no learned potential, hops or settling, so how fast its form arises is unknown, and charge 0 wasn't started from it. A formation energy has the Fermi level at the conduction edge, counts O from ½O₂ and H from ½H₂ at rest, and has Kumagai and Oba's correction for a charge's images. A level (q/q′) is the Fermi level at which those charges tie. Levels are counted from the same method's conduction edge in the perfect cell, with its atoms at rest, so a negative one is in the gap and a positive one in the band. That edge is at Γ, from a 2×2×2 mesh. Electrons that spread over more than a quarter of the atoms are the band's, and give no value. Atoms' shares and charges, lengths and harmonic wavenumbers are r²SCAN's. A free energy adds the ideal gas and three modes for each atom that comes or goes, and no other change in the film's vibrations or edges. To see whether the glass itself had relaxed, each full shell's form was undone, with any missing O put back in the best of up to 25 holes. A form one hop away wasn't, and may include such a gain. It's the end of one of the lowest few hops, and others may end lower. In, Ga and Zn count as bonded to O within 2.65, 2.35 and 2.5 Å, and to H within 2.45, 2.2 and 2.25. A bond to O is broken or made if it passes that by 0.15 Å on both sides. Coordinates are in Å from the O, the vacant site, the H or the middle of two H.", "film's_making": "The film is modelled by 7 cubic, periodic and stoichiometric cells of 156 atoms, with no surface and no hydrogen of their own. A learned potential cooled each from a melt, at 30 K/ps from 1,900 to 700 K, at no pressure. Most compositions were cooled more slowly, but those like this one then tend to crystallise. 1 more of this film's cells was dropped for beginning to crystallise. r²SCAN relaxed the cells to zero pressure, though a cube keeps a shear stress of about 1 GPa, and aged them: it put a vacancy (neutral, and +2) or a proton at each O, or a hydride beside each metal atom, relaxed, undid that and relaxed again, and kept any form that was over 0.04 eV lower with no O–O or metal–metal bond. A wider search can still find lower ones. A sputtered or ALD film isn't made so, and its structure may differ.", "known_errors": "At 34 sites r²SCAN's search was repeated with twice the effort and another seed. Of their 60 forms, 49 kept their energy within 0.05 eV. Seven came out lower, by up to 0.4 eV (about 30% of r²SCAN's gap), and four higher, by up to 0.75. Forms in five compositions were relaxed again in cells eight times as large, in r²SCAN at the lower cutoff and with no new search. Some bare vacancies then gave their electrons to the band, and fell by 0.4 to 1.5 eV (30% of r²SCAN's gap or more), so the small cell can hold forms that a film wouldn't. They were all three neutral ones whose filled level lay within 0.3 eV of the conduction edge, three of 13 from there to 0.7, and seven of nine at +1 within 0.6, but none of 13 deeper forms. With electrons kept at the defect, 39 levels moved by 0.05 eV (root mean square; 4% of that gap), and 81 formation energies by 0.06, but 20 others, in which more than five atoms move over 0.5 Å, by 0.18 (15%). At the same structures, 16 r²SCAN levels differed in VASP by 0.04 eV, and 40 formation energies by 0.07 (root mean squares; 3 and 5% of the gap). From each method's conduction edge, 29 levels lay on average 0.57 eV higher in r²SCAN than in the RPA with G₀W₀'s edge, and 0.40 higher in HSE06 (19 and 14% of G₀W₀'s gap). DD-PBE0's and HISS's differed from the RPA's by 2 and 5% of it (root mean squares), though their gaps are 17% wider. Those tests were made before the hydroxyl was searched at −1. With about twice the starts its energy stayed within 0.05 eV at 17 of 24 sites, fell at six, by up to 0.3 eV (about 25% of r²SCAN's gap), and rose at one, by 0.4. A site then also starts from the whole cell's other minima, which lowered about one in eight, by a median of 0.3 eV and up to 1.2. Others may be missed by as much. In cells eight times as large, 20 forms with two electrons trapped beside one H were relaxed again too. Five of the nine whose filled level lay over r²SCAN's conduction edge or within 0.3 eV of it gave them to the band, but none of 11 deeper ones. With their electrons kept, their levels moved by 0.05 eV (root mean square; 3% of r²SCAN's gap). With the hydroxyl, 13 r²SCAN levels differed in VASP by 0.02 eV (2% of the gap), and 11 lay on average 0.57 eV over the RPA's, HSE06's 0.36 over, DD-PBE0's 0.04 under and HISS's 0.06 over (19, 12, 1 and 2% of G₀W₀'s gap). The correction for images puts its whole charge at the H, which by a model of two point charges lowers its level by about 0.02 eV.", "lab_check": "We found no measured thermodynamic level or formation energy of this defect in an amorphous film, so those and their trends with composition are unchecked. r²SCAN and HSE06 make H a shallow donor in crystalline ZnO, In₂O₃ and β-Ga₂O₃, as H or muonium is observed to be, while DD-PBE0 and HISS put its (+1/−1) level 0.3 eV under β-Ga₂O₃'s conduction edge. In dense amorphous InGaZnO₄ each method makes the lowest H⁺ stabler than the lowest H⁻ up to the conduction edge, in all eight cells, and in HSE06 no neutral atom was stable at any of 58 sites, as measured carriers and muons imply. A hydroxyl beside two trapped electrons, which was searched after that check, is stabler than the cell's lowest H⁺ at the edge in one of them in DD-PBE0 and HISS, and in none in r²SCAN or HSE06. With no bar set, H⁻'s filled level there (at the 50 or so sites where it stood out from the valence band) was on average 27% shallower in HSE06 than a measured state that grows with H but may be OH's, and 3 to 6% deeper in HISS and DD-PBE0. Five of hydrogen's harmonic wavenumbers in crystalline ZnO and In₂O₃ were 5.3% from measured ones in r²SCAN (root mean square, with the stretches' anharmonicity taken out), which just misses our bar of 5%. HSE06's gap of amorphous InGaZnO₄ is 21% under measured ones, and DD-PBE0's and HISS's are 8 to 9% over.", "cell": {"atoms": "Ga24 Zn48 O84", "side_Å": 12.62, "film's_density_g/cm³": 5.14}, "site": "cell 7, site 107, an O that was chosen at random, apart from its cell's others", "cell's_gap_eV": {"r²SCAN": 1.58, "HSE06": 2.79, "DD-PBE0": 4.0, "HISS": 3.7, "HSE06, relaxed": 2.82}, "calculated_static_permittivity_in_the_correction": 10.6, "charges": [{"charge": "+1", "starting_structures": "54, of which 10 went to another place or bonding", "hydrogen_is": "a hydroxyl", "hydrogen": [{"nearest_O_Å": 0.972, "next_O_Å": 1.85, "between_those_O_Å": 2.67, "nearest_O's_metals": "Zn at 1.87 Å (4 O), Zn at 1.93 Å (4 O)", "Bader_charge_e": 0.62}], "from_the_chosen_site_Å": 2.75, "film's_change": {"furthest_move": "Zn by 1.57 Å", "move_over_0.5_Å": "1 Zn and 1 O", "bonds_broken": "1 Ga–O and 2 Zn–O", "bonds_made": "3 Zn–O"}, "atoms_within_3.5_Å_xyz": "H 0.00 0.00 0.00; O 0.02 0.92 -0.30; O -0.70 -1.64 -0.49; Zn -1.17 1.16 -1.80; Zn 0.31 2.22 1.02; Ga 0.29 -1.61 -2.07; Zn -2.56 -0.96 0.23; O -0.14 -0.90 2.64; O -0.74 -0.34 -2.95; O 2.11 -1.14 -1.90; O -2.95 0.75 -1.01; Ga -0.79 -3.25 0.38; O 1.47 1.89 2.46; Zn 1.46 0.10 3.15", "H's_wavenumbers_cm⁻¹": [3572, 982, 670], "formation_energy_eV": {"r²SCAN": -0.68, "HSE06": -0.45, "DD-PBE0": 0.0, "HISS": -0.21, "HSE06, relaxed": -0.43}, "of_which_the_images'_correction_in_r²SCAN_eV": 0.09, "to_add_for_a_free_energy_eV": {"for its H, against 0.05 bar of H₂": {"100 °C": 0.44}}}, {"charge": "0", "searched_without": "any start from the hydroxyl beside trapped electrons, which with one electron may be a form too, and the lowest", "starting_structures": "2, of which 1 trapped their charge elsewhere in the film and 1 gave electrons to the conduction band", "no_form": "r²SCAN found none here, and the hybrids weren't tried."}, {"charge": "−1", "searched_as": "H⁻ on metal", "starting_structures": "45, of which 6 went to another place or bonding", "hydrogen_is": "H on metal", "hydrogen": [{"nearest_O_Å": 2.608, "its_metals": "Zn at 1.58 Å (3 O), Zn at 1.96 Å (4 O)", "Bader_charge_e": -0.39}], "from_the_chosen_site_Å": 2.78, "film's_change": {"furthest_move": "Zn by 2.09 Å", "move_over_0.5_Å": "4 Zn, 3 O and 1 Ga", "bonds_broken": "1 Ga–O and 5 Zn–O", "bonds_made": "6 Zn–O"}, "atoms_within_3.5_Å_xyz": "H 0.00 0.00 0.00; Zn -1.38 -0.09 -0.77; Zn -0.62 0.42 1.81; O 2.47 -0.84 -0.12; O 0.33 -1.51 2.12; O -2.34 -0.53 1.24; Zn 1.47 -1.28 -1.92; O -0.78 2.34 1.31; Zn 1.57 -2.30 0.79; Zn 2.68 0.49 1.26; O -2.03 1.51 -1.66; O 2.10 2.21 0.71; O 0.97 -2.90 -0.89; Zn -1.92 2.61 -0.13; O -0.01 -0.70 -3.21; O -2.42 -1.36 -1.77; Zn -1.51 -2.25 1.87", "H's_wavenumbers_cm⁻¹": [1677, 774, 604], "highest_filled_Kohn–Sham_level_with_over_8%_on_H,_where_near_or_over_the_valence_edge_eV": {"HSE06": -2.81, "DD-PBE0": -4.02, "HISS": -3.64, "HSE06, relaxed": -2.82}, "formation_energy_eV": {"r²SCAN": 0.16, "HSE06": -0.02, "DD-PBE0": -0.56, "HISS": -0.46, "HSE06, relaxed": -0.03}, "of_which_the_images'_correction_in_r²SCAN_eV": 0.04}, {"charge": "−1", "searched_as": "a hydroxyl beside two trapped electrons", "starting_structures": "88, of which 15 gave electrons to the conduction band, 23 went to another place or bonding and 4 trapped their charge elsewhere in the film", "hydrogen_is": "a hydroxyl", "hydrogen": [{"nearest_O_Å": 0.974, "next_O_Å": 2.06, "between_those_O_Å": 2.96, "nearest_O's_metals": "Zn at 2.00 Å (5 O), Zn at 2.03 Å (4 O)", "Bader_charge_e": 0.59}], "trapped_electrons": {"of_the_highest_filled_level": "Zn with 3 O has 17% (and gains 0.47 e), Zn with 3 O has 15% (and gains 0.40 e), Zn with 3 O has 12% (and gains 0.32 e)", "closest_of_those_metals": "Zn–Zn at 2.46 Å, against 2.75 in the perfect film"}, "from_the_chosen_site_Å": 3.25, "film's_change": {"furthest_move": "O by 2.47 Å", "move_over_0.5_Å": "1 O and 2 Zn", "bonds_broken": "4 Zn–O", "bonds_made": "2 Zn–O"}, "atoms_within_3.5_Å_xyz": "H 0.00 0.00 0.00; O 0.64 -0.50 0.54; O -1.88 0.75 -0.38; Zn 1.51 -1.68 -0.86; Zn 0.00 -0.29 2.43; O 0.26 -1.29 -2.33; Zn -1.47 2.13 0.81; O 0.62 1.65 -2.19; Zn -2.83 -0.59 0.58; O -0.40 1.82 2.36; O -1.89 -1.11 2.33; O -2.40 -1.99 -0.73; Ga -1.52 -1.78 -2.33; Ga 0.72 0.22 -3.32", "H's_wavenumbers_cm⁻¹": [3574, 1075, 544], "trapped_electrons'_Kohn–Sham_level_eV": {"r²SCAN": -0.66, "HSE06": -1.41, "DD-PBE0": -2.49, "HISS": -1.99, "HSE06, relaxed": -1.37}, "formation_energy_eV": {"r²SCAN": 0.46, "HSE06": 0.27, "DD-PBE0": -0.14, "HISS": 0.18, "HSE06, relaxed": 0.26}, "of_which_the_images'_correction_in_r²SCAN_eV": 0.11, "to_add_for_a_free_energy_eV": {"for its H, against 0.05 bar of H₂": {"100 °C": 0.44}}, "relaxed_at_+1,_in_r²SCAN_at_the_lower_cutoff": {"over_the_form_given_at_+1_eV": 0.79, "film's_furthest_atom_from_its_first_place_Å": 2.41}}], "level_(+1/−1)_from_the_conduction_edge_eV": {"r²SCAN": 0.42, "HSE06": 0.21, "DD-PBE0": -0.28, "HISS": -0.13, "HSE06, relaxed": 0.2}, "that_level_with_each_form_at_−1_eV": {"searched as H⁻ on metal": {"r²SCAN": 0.42, "HSE06": 0.21, "DD-PBE0": -0.28, "HISS": -0.13, "HSE06, relaxed": 0.2}, "searched as a hydroxyl beside two trapped electrons": {"r²SCAN": 0.57, "HSE06": 0.36, "DD-PBE0": -0.07, "HISS": 0.19, "HSE06, relaxed": 0.34}}, "stable_charge_at_the_conduction_edge,_before_any_hop": {"r²SCAN": "+1", "HSE06": "+1", "DD-PBE0": "−1", "HISS": "−1", "HSE06, relaxed": "+1"}, "those_methods_agree_on_it": false, "notes": ["At charge +1, the film doesn't go back once the defect is undone, but in r²SCAN stays 0.47 eV over where it began.", "In the first form at −1, the film doesn't go back once the defect is undone, but in r²SCAN stays 0.18 eV over where it began.", "In the second form at −1, the film doesn't go back once the defect is undone, but in r²SCAN stays 0.70 eV over where it began."], "note_on_the_runs": "A run of rough relaxations has up to four, with the time of all and the steps of the longest.", "run_times": ["rough r²SCAN relaxations of a search, in our DFT code, 56 runs (156 to 157 atoms): 66 to 2,240 s each on 4 vCPUs (AMD EPYC, Intel Xeon).", "relaxations with a learned potential, and not DFT, 2 runs (157 atoms): 5 s each on one shared H100.", "r²SCAN relaxation and single point, in our DFT code, 6 runs (156 to 157 atoms): 145 to 588 s each on 8 vCPUs (AMD EPYC, Intel Xeon).", "single points in HSE06, DD-PBE0, HISS, with the search for lower states, in our DFT code, 3 runs (157 atoms): 40 to 48 s each on one H100.", "HSE06 relaxation and single point, in our DFT code, 3 runs (157 atoms): 20 to 27 s each on one H100.", "r²SCAN force constants by finite differences, in our DFT code, 3 runs (157 atoms): 268 to 583 s each on 8 vCPUs (Intel Xeon).", "the molecule H₂ in each method, in our DFT code (2 atoms): 42 s on one H200.", "rough r²SCAN relaxations of a search, in our DFT code (156 atoms): 7 s on one H200.", "r²SCAN relaxation and single point, in our DFT code (156 atoms): 10 s on one H200.", "single points in HSE06, DD-PBE0, HISS, with the search for lower states, in our DFT code (156 atoms): 34 s on one H200.", "HSE06 relaxation and single point, in our DFT code (156 atoms): 20 s on one H200.", "single points in r²SCAN, HSE06, DD-PBE0, HISS, with the search for lower states, in our DFT code (156 atoms): 102 s on one H200.", "single points in HSE06, with the search for lower states, in our DFT code (156 atoms): 30 s on one H200."]}